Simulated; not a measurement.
{"material": "TiNi on Ga₂AsSb(001)", "family": "metallic compounds on III–V and II–VI semiconductors", "design": {"semiconductor": "Ga2AsSb", "face": "(001)", "contact": "TiNi"}, "name": "TiNi on Ga₂AsSb(001)", "semiconductor": "Ga2AsSb", "semiconductor_face": "(001)", "contact": "TiNi", "contact_structure": "relaxed from COD 9010010", "contact_space_group": "P2_1/m", "spin": "none, so any magnetic order is left out", "terminating_element": null, "segregated_element": null, "method": "Periodic cells of alternating semiconductor and contact, each with two interfaces and its own orientation of the contact, which takes the strain. The learned potential PET-MAD chose each cell's endings and arrangement. Our DFT code then relaxed all but the semiconductor's middle in r²SCAN (PAW, 480 eV). A barrier joins r²SCAN's Fermi level to the bulk's HSE06 band edges through the electrostatic potential in that middle, with spin–orbit coupling in the valence edge. It and the interface energy are means of the cell's two interfaces. The interface energy is against the bulk semiconductor and the strained contact, whose strain energy is the learned potential's, at the chemical potentials given, which are in the middle of any range that is left free, and against the pure element for any added atoms. That with no reservoir has each cell at the potentials that favour it least, of those that the two crystals allow with the difference between the two mixed elements held as given. A relaxation has settled once its forces are under 0.12 eV/Å and the next step promises under 0.03 eV, or once they are under 0.35 eV/Å and two steps have gained under 0.03 eV.", "check_against_measurements": {"summary": "This method failed its comparison with measurements on such contacts. Against 47 published barriers of cleanly laid contacts on III–V crystals, nearly all pure metals and two on an antimony-covered face, it was 0.30 eV off (root mean square), and 0.19 eV too low on average. The difference between two contacts on one crystal was 0.22 eV off, which is worse than the 0.17 eV of predicting none, though the difference between two semiconductors under one metal did beat that. These compounds, the ordered alloys and interface energies are unchecked. So these values are this method's, and aren't known to be a real contact's.", "properties": {}}, "notes": ["arsenic's chemical potential is against its layers as r²SCAN relaxed them, which lie much further apart than in grey arsenic", "every interface is clean and at 0 K; the search lets the outer 3 to 4 Å of each crystal mix, which for a reactive metal can take up most or all of the contact, as that may be only 11 Å thick", "the search is short and can miss the lowest arrangement, and the barriers have no image lowering or band bending", "the k-mesh is shifted to leave out the zone's centre, so states at a band's very edge aren't sampled; a negative barrier means that the Fermi level lies in the band, and its size is rough", "VASP supplied the band edges' small steps from the k-mesh to the true extrema, and the spin–orbit shift", "the two mixed elements' chemical potentials differ as the energies of formation of GaAs and GaSb do, or as nearly as the contact allows", "Ga₂AsSb is an ordered crystal, which stands for the alloy with equal parts", "a parent compound's calculated gap is 0.2 to 0.4 eV too narrow, so this crystal's is probably narrower than the real alloy's"], "caution": "Some of these results are doubtful; see the notes after them.", "electron_barrier_eV": 0.13, "hole_barrier_eV": 0.28, "hse06_band_gap_eV": 0.41, "interface_energy_J_per_m2": 0.39, "interface_energy_with_no_reservoir_J_per_m2": 0.71, "values_are": "means over the cells", "cells_without_a_result": 0, "barrier_standard_error_eV": 0.08, "barrier_standard_error_is": "from the difference between a cell's two interfaces", "chemical_potentials_against_the_elements_eV": {"Ga": -0.2, "As": -0.63, "Sb": -0.2, "Ti": -0.41, "Ni": -0.41}, "cells": [{"contact_face": "(001)", "contact_strains_percent": [5.1, -4.2], "area_angstrom2": 69.7, "formula": "As18Ga34Ni36Sb16Ti42", "electron_barrier_eV": 0.09, "hole_barrier_eV": 0.32, "interface_energy_J_per_m2": 0.36, "rough_electron_barriers_at_the_semiconductors_upper_and_lower_faces_from_the_field_in_its_middle_eV": [0.15, 0.03], "k_mesh": [4, 4, 1], "largest_force_eV_per_angstrom": 0.07, "relaxation_settled": true, "thickest_mixed_layer_angstrom": 2.3, "contact_atoms": 78, "contact_atoms_over_3.6_angstrom_from_the_semiconductors": 50, "structure_from_the_learned_potential": {"lattice_angstrom": [[8.351, 0.0, 0.0], [0.0, 8.351, 0.0], [-0.007, 4.936, 39.177]], "species": ["Ti", "Ti", "Ti", "Ti", "Ti", "Ti", "Ni", "Ni", "Ni", "Ni", "Ni", "Ni", "Ni", "Ni", "Ni", "Ni", "As", "Ni", "Ti", "Ti", "Ti", "Ti", "Ti", "Ti", "As", "Ni", "Ga", "Ga", "Ga", "Ga", "Sb", "Sb", "Sb", "Sb", "Ga", "Ga", "Ga", "Ga", "As", "As", "As", "As", "Ga", "Ga", "Ga", "Ga", "Sb", "Sb", "Sb", "Sb", "Ga", "Ga", "Ga", "Ga", "As", "As", "As", "As", "Ga", "Ga", "Ga", "Ga", "Sb", "Sb", "Sb", "Sb", "Ga", "Ga", "Ga", "Ga", "As", "As", "As", "As", "Ga", "Ga", "Ga", "Ga", "Sb", "Sb", "Sb", "Sb", "Ga", "Ga", "Ga", "Ga", "Ga", "As", "Ga", "As", "As", "As", "Ti", "Ti", "Ti", "Ti", "Ti", "Ti", "Ti", "Ti", "Ti", "Ti", "Ti", "Ti", "Ni", "Ni", "Ni", "Ni", "Ni", "Ni", "Ni", "Ni", "Ni", "Ni", "Ni", "Ni", "Ti", "Ti", "Ti", "Ti", "Ti", "Ti", "Ti", "Ti", "Ti", "Ti", "Ti", "Ti", "Ni", "Ni", "Ni", "Ni", "Ni", "Ni", "Ni", "Ni", "Ni", "Ni", "Ni", "Ni", "Ti", "Ti", "Ti", "Ti", "Ti", "Ti"], "cartesian_positions_angstrom": [[2.097, 1.073, -16.381], [6.271, 6.694, -16.242], [6.268, 1.148, -16.223], [2.098, 3.968, -16.178], [2.092, 6.713, -16.205], [6.269, 3.93, -16.126], [8.362, 8.179, -15.599], [4.177, 8.176, -15.596], [4.177, 5.407, -15.56], [8.364, 5.403, -15.56], [4.164, 2.577, -15.528], [0.023, 2.576, -15.529], [6.27, 8.116, -14.291], [2.091, 8.204, -14.193], [6.268, 2.574, -14.131], [6.27, 5.417, -14.114], [2.094, 2.356, -14.116], [2.095, 5.569, -14.089], [4.183, 4.022, -13.414], [8.362, 4.02, -13.418], [8.348, 6.82, -13.243], [4.194, 6.82, -13.239], [8.211, 1.158, -13.231], [4.327, 1.158, -13.232], [6.268, 8.19, -12.0], [2.093, 2.508, -11.848], [2.094, 8.299, -11.863], [6.268, 2.716, -11.756], [2.09, 5.009, -11.78], [6.264, 5.369, -11.75], [0.149, 2.156, -10.335], [4.037, 2.156, -10.334], [0.1, 6.215, -10.309], [4.076, 6.214, -10.308], [0.016, 0.033, -8.7], [4.163, 0.031, -8.699], [0.03, 4.172, -8.622], [4.145, 4.171, -8.62], [6.265, 8.359, -7.336], [6.264, 4.176, -7.296], [2.09, 0.007, -7.298], [2.088, 4.181, -7.233], [6.264, 6.276, -5.919], [6.264, 2.084, -5.914], [2.088, 6.284, -5.891], [2.088, 2.08, -5.891], [8.351, 6.264, -4.326], [0.0, 2.088, -4.326], [4.176, 6.264, -4.326], [4.176, 2.088, -4.326], [0.0, 0.0, -2.748], [0.0, 4.176, -2.748], [4.176, 0.0, -2.748], [4.176, 4.176, -2.748], [6.264, 8.351, -1.374], [6.264, 4.176, -1.374], [2.088, 0.0, -1.374], [2.088, 4.176, -1.374], [6.264, 6.264, 0.0], [6.264, 2.088, 0.0], [2.088, 6.264, 0.0], [2.088, 2.088, 0.0], [8.351, 6.264, 1.579], [0.0, 2.088, 1.579], [4.176, 6.264, 1.579], [4.176, 2.088, 1.579], [0.0, 0.0, 3.158], [0.0, 4.176, 3.158], [4.176, 0.0, 3.158], [4.176, 4.176, 3.158], [6.264, 8.351, 4.531], [6.264, 4.176, 4.531], [2.088, 0.0, 4.531], [2.088, 4.176, 4.531], [6.264, 6.258, 5.866], [6.259, 2.102, 5.948], [2.09, 6.271, 5.868], [2.09, 2.074, 5.947], [4.179, 6.254, 7.439], [8.352, 6.26, 7.438], [-0.001, 2.092, 7.588], [4.173, 2.083, 7.593], [4.353, 8.246, 9.113], [8.178, 8.257, 9.112], [0.177, 4.273, 9.127], [4.026, 4.266, 9.131], [6.274, 7.728, 10.861], [2.096, 7.462, 10.861], [2.099, 4.83, 10.871], [6.272, 5.101, 10.88], [6.272, 1.864, 11.302], [2.096, 2.347, 11.285], [4.001, 0.677, 11.761], [0.192, 0.676, 11.766], [8.181, 3.536, 11.771], [4.363, 3.538, 11.773], [0.01, 6.283, 11.863], [4.184, 6.287, 11.864], [6.272, 7.748, 13.617], [2.097, 7.661, 13.646], [2.096, 4.883, 13.639], [6.272, 4.962, 13.66], [2.097, 2.099, 13.862], [6.273, 2.155, 13.874], [4.175, 0.73, 14.329], [0.006, 6.342, 14.324], [4.185, 6.341, 14.323], [0.016, 0.73, 14.33], [-0.001, 3.58, 14.316], [4.193, 3.58, 14.317], [6.269, 0.704, 15.877], [2.094, 0.689, 15.896], [6.27, 3.591, 15.882], [2.094, 3.582, 15.854], [6.27, 6.346, 15.84], [2.094, 6.308, 15.845], [4.178, 2.212, 16.402], [0.011, 2.212, 16.402], [4.188, 5.006, 16.415], [-0.0, 5.007, 16.416], [4.183, 7.768, 16.436], [0.004, 7.768, 16.437], [6.268, 1.345, 18.358], [2.092, 1.344, 18.369], [6.268, 4.133, 18.372], [2.092, 4.123, 18.348], [6.268, 6.927, 18.379], [2.092, 6.928, 18.366], [4.177, 2.812, 18.907], [0.006, 2.812, 18.906], [4.184, 5.615, 18.898], [-0.002, 5.616, 18.897], [4.18, 8.401, 18.933], [0.002, 8.4, 18.934], [6.266, 8.369, 20.514], [2.091, 8.365, 20.513], [6.266, 2.781, 20.466], [2.09, 2.783, 20.476], [6.266, 5.57, 20.476], [2.09, 5.564, 20.423], [4.179, 1.487, 21.076], [0.001, 1.486, 21.077], [4.174, 4.266, 21.033], [0.005, 4.266, 21.031], [4.186, 7.056, 21.044], [-0.006, 7.056, 21.046]]}, "structure_relaxed_in_r2scan": {"lattice_angstrom": [[8.351, 0.0, 0.0], [0.0, 8.351, 0.0], [0.0, 4.981, 39.177]], "species": ["Ti", "Ti", "Ti", "Ti", "Ti", "Ti", "Ni", "Ni", "Ni", "Ni", "Ni", "Ni", "Ni", "Ni", "Ni", "Ni", "As", "Ni", "Ti", "Ti", "Ti", "Ti", "Ti", "Ti", "As", "Ni", "Ga", "Ga", "Ga", "Ga", "Sb", "Sb", "Sb", "Sb", "Ga", "Ga", "Ga", "Ga", "As", "As", "As", "As", "Ga", "Ga", "Ga", "Ga", "Sb", "Sb", "Sb", "Sb", "Ga", "Ga", "Ga", "Ga", "As", "As", "As", "As", "Ga", "Ga", "Ga", "Ga", "Sb", "Sb", "Sb", "Sb", "Ga", "Ga", "Ga", "Ga", "As", "As", "As", "As", "Ga", "Ga", "Ga", "Ga", "Sb", "Sb", "Sb", "Sb", "Ga", "Ga", "Ga", "Ga", "Ga", "As", "Ga", "As", "As", "As", "Ti", "Ti", "Ti", "Ti", "Ti", "Ti", "Ti", "Ti", "Ti", "Ti", "Ti", "Ti", "Ni", "Ni", "Ni", "Ni", "Ni", "Ni", "Ni", "Ni", "Ni", "Ni", "Ni", "Ni", "Ti", "Ti", "Ti", "Ti", "Ti", "Ti", "Ti", "Ti", "Ti", "Ti", "Ti", "Ti", "Ni", "Ni", "Ni", "Ni", "Ni", "Ni", "Ni", "Ni", "Ni", "Ni", "Ni", "Ni", "Ti", "Ti", "Ti", "Ti", "Ti", "Ti"], "cartesian_positions_angstrom": [[2.092, 1.095, -16.395], [6.268, 6.7, -16.267], [6.268, 1.181, -16.258], [2.092, 3.995, -16.168], [2.092, 6.72, -16.235], [6.268, 3.954, -16.196], [8.372, 8.211, -15.687], [4.163, 8.211, -15.687], [4.188, 5.424, -15.617], [8.348, 5.424, -15.617], [4.185, 2.594, -15.632], [-0.002, 2.593, -15.631], [6.268, 8.137, -14.38], [2.091, 8.23, -14.232], [6.267, 2.598, -14.2], [6.268, 5.4, -14.172], [2.092, 2.384, -14.15], [2.092, 5.6, -14.118], [4.189, 4.028, -13.467], [8.345, 4.027, -13.469], [8.32, 6.803, -13.281], [4.214, 6.803, -13.28], [8.229, 1.13, -13.295], [4.304, 1.13, -13.296], [6.266, 8.193, -12.088], [2.09, 2.457, -11.854], [2.092, 8.251, -11.922], [6.266, 2.735, -11.793], [2.09, 4.936, -11.812], [6.266, 5.37, -11.746], [0.126, 2.142, -10.368], [4.053, 2.141, -10.368], [0.117, 6.211, -10.339], [4.062, 6.212, -10.339], [-0.011, 0.021, -8.733], [4.188, 0.022, -8.733], [0.034, 4.158, -8.644], [4.144, 4.158, -8.644], [6.264, 8.348, -7.318], [6.264, 4.173, -7.3], [2.088, 0.004, -7.329], [2.088, 4.175, -7.242], [6.264, 6.266, -5.916], [6.264, 2.082, -5.916], [2.088, 6.29, -5.904], [2.088, 2.064, -5.903], [8.351, 6.264, -4.326], [0.0, 2.088, -4.326], [4.176, 6.264, -4.326], [4.176, 2.088, -4.326], [0.0, 0.0, -2.748], [0.0, 4.176, -2.748], [4.176, 0.0, -2.748], [4.176, 4.176, -2.748], [6.264, 8.351, -1.374], [6.264, 4.176, -1.374], [2.088, 0.0, -1.374], [2.088, 4.176, -1.374], [6.264, 6.264, 0.0], [6.264, 2.088, 0.0], [2.088, 6.264, 0.0], [2.088, 2.088, 0.0], [8.351, 6.264, 1.579], [0.0, 2.088, 1.579], [4.176, 6.264, 1.579], [4.176, 2.088, 1.579], [0.0, 0.0, 3.158], [0.0, 4.176, 3.158], [4.176, 0.0, 3.158], [4.176, 4.176, 3.158], [6.264, 8.351, 4.531], [6.264, 4.176, 4.531], [2.088, 0.0, 4.531], [2.088, 4.176, 4.531], [6.264, 6.262, 5.894], [6.263, 2.09, 5.936], [2.088, 6.266, 5.896], [2.087, 2.083, 5.931], [4.177, 6.259, 7.481], [8.351, 6.26, 7.481], [0.004, 2.096, 7.553], [4.172, 2.094, 7.552], [4.273, 8.289, 9.134], [8.26, 8.292, 9.133], [0.082, 4.243, 9.156], [4.099, 4.24, 9.155], [6.267, 7.728, 10.79], [2.092, 7.564, 10.889], [2.092, 4.876, 10.812], [6.268, 5.062, 10.93], [6.267, 1.983, 11.244], [2.092, 2.264, 11.231], [4.086, 0.716, 11.738], [0.097, 0.716, 11.738], [8.263, 3.54, 11.745], [4.272, 3.541, 11.744], [0.014, 6.31, 11.864], [4.17, 6.311, 11.864], [6.268, 7.739, 13.553], [2.092, 7.709, 13.628], [2.091, 4.922, 13.586], [6.268, 4.951, 13.646], [2.093, 2.142, 13.814], [6.268, 2.151, 13.824], [4.172, 0.748, 14.277], [0.004, 6.347, 14.271], [4.18, 6.347, 14.27], [0.012, 0.749, 14.277], [-0.002, 3.579, 14.273], [4.186, 3.58, 14.273], [6.268, 0.736, 15.851], [2.092, 0.731, 15.852], [6.268, 3.585, 15.839], [2.092, 3.591, 15.826], [6.268, 6.359, 15.807], [2.092, 6.331, 15.813], [4.178, 2.215, 16.371], [0.006, 2.215, 16.371], [4.185, 4.999, 16.343], [-0.001, 4.999, 16.343], [4.183, 7.768, 16.362], [0.001, 7.769, 16.362], [6.268, 1.352, 18.347], [2.092, 1.35, 18.347], [6.268, 4.141, 18.33], [2.092, 4.136, 18.31], [6.268, 6.927, 18.327], [2.092, 6.934, 18.326], [4.179, 2.808, 18.881], [0.006, 2.808, 18.881], [4.188, 5.596, 18.866], [-0.004, 5.596, 18.866], [4.182, 8.381, 18.897], [0.002, 8.381, 18.897], [6.268, 8.36, 20.479], [2.092, 8.372, 20.474], [6.268, 2.798, 20.444], [2.092, 2.804, 20.442], [6.268, 5.566, 20.444], [2.092, 5.563, 20.39], [4.17, 1.481, 21.026], [0.014, 1.481, 21.026], [4.173, 4.262, 21.009], [0.011, 4.262, 21.009], [4.181, 7.044, 21.004], [0.004, 7.044, 21.004]]}}, {"contact_face": "(001)", "contact_strains_percent": [2.3, -1.6], "area_angstrom2": 104.6, "formula": "As30Ga52Ni55Sb24Ti65", "electron_barrier_eV": 0.1, "hole_barrier_eV": 0.31, "interface_energy_J_per_m2": 0.41, "depth_of_the_deepest_atom_whose_bonding_differs_from_the_bulks_angstrom": 4.3, "k_mesh": [4, 2, 1], "largest_force_eV_per_angstrom": 0.103, "relaxation_settled": true, "thickest_mixed_layer_angstrom": 1.8, "contact_atoms": 120, "contact_atoms_over_3.6_angstrom_from_the_semiconductors": 81, "structure_from_the_learned_potential": {"lattice_angstrom": [[8.351, 0.0, 0.0], [0.0, 12.527, 0.0], [-1.255, 1.833, 40.547]], "species": ["Ni", "Ni", "Ni", "Ni", "Ni", "Ni", "Ni", "Ni", "Ni", "Ti", "Ti", "Ti", "Ti", "Ti", "Ti", "Ti", "Ti", "Ti", "Ti", "Ti", "Ti", "Ti", "Ti", "Ti", "Ti", "Ti", "Ti", "As", "As", "As", "As", "As", "As", "Ga", "Ga", "Ga", "Ga", "Ga", "Ti", "Ga", "Sb", "Sb", "Sb", "Sb", "Sb", "Sb", "Ga", "Ga", "Ga", "Ga", "Ga", "Ga", "As", "As", "As", "As", "As", "As", "Ga", "Ga", "Ga", "Ga", "Ga", "Ga", "Sb", "Sb", "Sb", "Sb", "Sb", "Sb", "Ga", "Ga", "Ga", "Ga", "Ga", "Ga", "As", "As", "As", "As", "As", "As", "Ga", "Ga", "Ga", "Ga", "Ga", "Ga", "Sb", "Sb", "Sb", "Sb", "Sb", "Sb", "Ga", "Ga", "Ga", "Ga", "Ga", "Ga", "As", "As", "As", "As", "As", "As", "Ga", "Ga", "Ga", "Ga", "Ga", "Ga", "Sb", "Sb", "Sb", "Sb", "Sb", "Sb", "Ga", "Ga", "Ga", "Ga", "Ti", "Ga", "Ga", "Ni", "As", "As", "Ga", "As", "Ga", "Ga", "As", "Ga", "As", "As", "Ti", "Ti", "Ti", "Ti", "Ti", "Ti", "Ti", "Ti", "Ti", "Ni", "Ni", "Ni", "Ni", "Ni", "Ni", "Ni", "Ni", "Ni", "Ni", "Ni", "Ni", "Ni", "Ni", "Ni", "Ni", "Ni", "Ni", "Ti", "Ti", "Ti", "Ti", "Ti", "Ti", "Ti", "Ti", "Ti", "Ti", "Ti", "Ti", "Ti", "Ti", "Ti", "Ti", "Ti", "Ti", "Ni", "Ni", "Ni", "Ni", "Ni", "Ni", "Ni", "Ni", "Ni", "Ni", "Ni", "Ni", "Ni", "Ni", "Ni", "Ni", "Ni", "Ni", "Ti", "Ti", "Ti", "Ti", "Ti", "Ti", "Ti", "Ti", "Ti", "Ti", "Ti", "Ti", "Ti", "Ti", "Ti", "Ti", "Ti", "Ti", "Ni", "Ni", "Ni", "Ni", "Ni", "Ni", "Ni", "Ni", "Ni"], "cartesian_positions_angstrom": [[5.832, 0.204, -16.652], [0.268, 4.364, -16.561], [2.111, 11.024, -16.574], [3.034, 8.578, -16.506], [1.165, 1.837, -16.464], [6.723, 10.206, -16.414], [4.897, 2.638, -16.458], [7.687, 6.776, -16.381], [3.934, 6.05, -16.27], [0.477, 9.061, -15.984], [3.298, 0.729, -16.022], [8.306, 12.081, -16.048], [2.787, 3.744, -15.933], [7.211, 2.257, -15.892], [4.425, 10.591, -15.875], [6.0, 4.888, -15.831], [5.584, 7.897, -15.888], [1.642, 6.441, -15.754], [0.255, 4.27, -14.231], [5.846, 0.093, -14.277], [3.122, 8.42, -14.123], [1.962, 11.044, -14.106], [1.4, 1.67, -14.018], [7.001, 10.031, -13.917], [4.716, 2.707, -13.938], [7.498, 6.858, -13.85], [4.2, 5.841, -13.606], [3.513, 0.455, -13.378], [0.779, 8.833, -13.347], [8.202, 12.209, -13.336], [6.344, 4.573, -13.164], [2.543, 3.859, -13.2], [5.433, 8.115, -13.171], [7.248, 2.124, -13.082], [4.488, 10.574, -13.051], [1.649, 6.34, -12.973], [2.023, 10.683, -11.504], [2.391, 1.924, -11.411], [6.256, 12.383, -11.496], [6.136, 6.37, -11.304], [0.249, 6.334, -10.426], [8.255, 1.998, -10.41], [3.775, 6.194, -10.32], [8.026, 10.474, -10.27], [4.652, 2.018, -10.186], [4.346, 10.539, -10.172], [8.355, 4.17, -8.803], [4.198, 8.3, -8.735], [8.292, 12.501, -8.614], [8.319, 8.37, -8.697], [4.263, 4.183, -8.667], [4.16, 0.054, -8.516], [6.255, 0.015, -7.182], [6.329, 4.208, -7.298], [6.255, 8.312, -7.3], [2.038, 12.548, -7.259], [2.1, 4.137, -7.363], [2.088, 8.384, -7.343], [6.265, 10.414, -5.894], [6.271, 2.123, -5.885], [6.271, 6.264, -5.894], [2.084, 10.44, -5.912], [2.077, 2.107, -5.905], [2.084, 6.26, -5.953], [0.0, 10.439, -4.326], [8.351, 2.088, -4.326], [0.0, 6.264, -4.326], [4.176, 10.439, -4.326], [4.176, 2.088, -4.326], [4.176, 6.264, -4.326], [0.0, 0.0, -2.748], [8.351, 4.176, -2.748], [8.351, 8.351, -2.748], [4.176, 12.527, -2.748], [4.176, 4.176, -2.748], [4.176, 8.351, -2.748], [6.264, 0.0, -1.374], [6.264, 4.176, -1.374], [6.264, 8.351, -1.374], [2.088, 12.527, -1.374], [2.088, 4.176, -1.374], [2.088, 8.351, -1.374], [6.264, 10.439, 0.0], [6.264, 2.088, 0.0], [6.264, 6.264, 0.0], [2.088, 10.439, 0.0], [2.088, 2.088, 0.0], [2.088, 6.264, 0.0], [0.0, 10.439, 1.579], [8.351, 2.088, 1.579], [0.0, 6.264, 1.579], [4.176, 10.439, 1.579], [4.176, 2.088, 1.579], [4.176, 6.264, 1.579], [0.0, 0.0, 3.158], [8.351, 4.176, 3.158], [8.351, 8.351, 3.158], [4.176, 12.527, 3.158], [4.176, 4.176, 3.158], [4.176, 8.351, 3.158], [6.264, 0.0, 4.531], [6.264, 4.176, 4.531], [6.264, 8.351, 4.531], [2.088, 12.527, 4.531], [2.088, 4.176, 4.531], [2.088, 8.351, 4.531], [6.167, 10.443, 5.919], [6.383, 2.074, 6.027], [6.201, 6.251, 5.833], [2.147, 10.439, 5.812], [2.081, 2.095, 5.949], [2.046, 6.249, 5.927], [4.167, 6.259, 7.454], [0.07, 10.533, 7.388], [4.205, 2.144, 7.553], [4.072, 10.961, 7.482], [8.204, 6.109, 7.489], [0.137, 2.124, 7.721], [4.246, 8.589, 8.561], [0.369, 8.327, 8.796], [4.157, 4.265, 9.266], [0.73, -0.08, 9.231], [2.218, 10.136, 9.666], [4.258, 1.336, 10.071], [8.212, 4.26, 9.501], [7.386, 6.663, 10.085], [6.404, 8.859, 10.06], [2.04, 4.975, 10.684], [6.489, 2.91, 10.877], [7.274, 0.322, 10.934], [8.283, 10.099, 11.123], [3.932, 8.307, 10.991], [2.031, 2.064, 11.136], [1.189, 7.457, 11.01], [5.336, 5.88, 10.981], [3.865, 11.398, 11.083], [4.141, 3.551, 12.075], [5.231, 0.837, 12.546], [7.941, 5.052, 12.343], [1.441, 12.072, 12.025], [5.75, 10.34, 12.628], [0.041, 1.996, 12.735], [6.864, 7.687, 12.471], [3.074, 6.298, 12.729], [2.272, 9.321, 12.806], [1.786, 3.916, 12.895], [6.308, 3.166, 13.237], [7.443, -0.412, 13.155], [2.746, 1.43, 13.231], [5.474, 5.559, 13.253], [8.205, 9.723, 13.41], [4.544, 8.238, 13.306], [0.81, 7.299, 13.346], [3.512, 11.508, 13.381], [8.246, 3.769, 14.628], [4.558, 2.184, 14.659], [5.478, 12.044, 14.748], [0.867, 0.426, 14.614], [3.602, 4.572, 14.547], [7.34, 6.298, 14.658], [6.369, 8.81, 14.806], [1.705, 10.619, 14.792], [2.672, 7.899, 14.887], [6.978, 1.448, 15.185], [1.421, 5.626, 15.134], [4.843, 6.838, 15.323], [2.0, 2.689, 15.178], [0.363, 8.377, 15.482], [7.577, 11.02, 15.381], [3.205, 0.122, 15.461], [4.188, 9.86, 15.28], [5.956, 4.219, 15.408], [7.371, 6.251, 17.171], [3.447, 4.703, 17.212], [8.385, 3.511, 17.278], [6.246, 8.883, 17.359], [2.804, 7.658, 17.419], [5.572, 11.838, 17.382], [1.806, 10.396, 17.224], [4.613, 2.083, 17.157], [0.72, 0.538, 17.232], [5.018, 6.638, 17.847], [1.308, 5.704, 17.774], [5.971, 4.176, 17.857], [4.084, 9.858, 17.861], [0.398, 8.334, 17.946], [3.203, -0.034, 17.896], [7.793, 10.83, 17.876], [2.242, 2.472, 17.741], [6.894, 1.51, 17.741], [7.828, 5.042, 19.376], [4.076, 3.371, 19.311], [0.407, 1.859, 19.384], [6.865, 7.518, 19.407], [3.187, 5.983, 19.456], [5.954, 10.195, 19.504], [2.245, 9.227, 19.477], [5.057, 0.871, 19.378], [1.297, 11.733, 19.352], [5.476, 5.46, 20.059], [1.676, 4.04, 19.844], [6.578, 2.823, 19.896], [4.451, 8.199, 19.953], [1.024, 6.991, 19.994], [3.77, 11.166, 19.989], [8.24, 9.645, 20.09], [2.69, 1.312, 19.986], [7.27, -0.118, 19.862], [7.969, 4.91, 21.919], [4.074, 3.387, 21.799], [0.302, 1.955, 21.962], [6.857, 7.554, 21.88], [3.086, 6.133, 22.064], [5.846, 10.276, 22.063], [2.413, 9.06, 22.036], [5.199, 0.712, 21.898], [1.302, 11.698, 21.82], [5.454, 5.451, 22.555], [1.796, 3.948, 22.428], [6.45, 2.958, 22.443], [4.572, 8.083, 22.555], [0.894, 7.113, 22.578], [3.663, 11.268, 22.531], [8.256, 9.568, 22.576], [2.694, 1.232, 22.464], [7.355, -0.279, 22.417]]}, "structure_relaxed_in_r2scan": {"lattice_angstrom": [[8.351, 0.0, 0.0], [0.0, 12.527, 0.0], [-1.254, 1.827, 40.514]], "species": ["Ni", "Ni", "Ni", "Ni", "Ni", "Ni", "Ni", "Ni", "Ni", "Ti", "Ti", "Ti", "Ti", "Ti", "Ti", "Ti", "Ti", "Ti", "Ti", "Ti", "Ti", "Ti", "Ti", "Ti", "Ti", "Ti", "Ti", "As", "As", "As", "As", "As", "As", "Ga", "Ga", "Ga", "Ga", "Ga", "Ti", "Ga", "Sb", "Sb", "Sb", "Sb", "Sb", "Sb", "Ga", "Ga", "Ga", "Ga", "Ga", "Ga", "As", "As", "As", "As", "As", "As", "Ga", "Ga", "Ga", "Ga", "Ga", "Ga", "Sb", "Sb", "Sb", "Sb", "Sb", "Sb", "Ga", "Ga", "Ga", "Ga", "Ga", "Ga", "As", "As", "As", "As", "As", "As", "Ga", "Ga", "Ga", "Ga", "Ga", "Ga", "Sb", "Sb", "Sb", "Sb", "Sb", "Sb", "Ga", "Ga", "Ga", "Ga", "Ga", "Ga", "As", "As", "As", "As", "As", "As", "Ga", "Ga", "Ga", "Ga", "Ga", "Ga", "Sb", "Sb", "Sb", "Sb", "Sb", "Sb", "Ga", "Ga", "Ga", "Ga", "Ti", "Ga", "Ga", "Ni", "As", "As", "Ga", "As", "Ga", "Ga", "As", "Ga", "As", "As", "Ti", "Ti", "Ti", "Ti", "Ti", "Ti", "Ti", "Ti", "Ti", "Ni", "Ni", "Ni", "Ni", "Ni", "Ni", "Ni", "Ni", "Ni", "Ni", "Ni", "Ni", "Ni", "Ni", "Ni", "Ni", "Ni", "Ni", "Ti", "Ti", "Ti", "Ti", "Ti", "Ti", "Ti", "Ti", "Ti", "Ti", "Ti", "Ti", "Ti", "Ti", "Ti", "Ti", "Ti", "Ti", "Ni", "Ni", "Ni", "Ni", "Ni", "Ni", "Ni", "Ni", "Ni", "Ni", "Ni", "Ni", "Ni", "Ni", "Ni", "Ni", "Ni", "Ni", "Ti", "Ti", "Ti", "Ti", "Ti", "Ti", "Ti", "Ti", "Ti", "Ti", "Ti", "Ti", "Ti", "Ti", "Ti", "Ti", "Ti", "Ti", "Ni", "Ni", "Ni", "Ni", "Ni", "Ni", "Ni", "Ni", "Ni"], "cartesian_positions_angstrom": [[5.842, 0.193, -16.639], [0.276, 4.363, -16.548], [2.108, 11.02, -16.55], [3.033, 8.591, -16.496], [1.152, 1.872, -16.425], [6.722, 10.242, -16.399], [4.894, 2.621, -16.459], [7.686, 6.75, -16.357], [3.912, 6.102, -16.286], [0.449, 9.058, -15.974], [3.285, 0.72, -15.97], [8.343, 12.096, -16.023], [2.828, 3.75, -15.912], [7.193, 2.259, -15.958], [4.434, 10.594, -15.935], [5.945, 4.891, -15.796], [5.616, 7.895, -15.862], [1.63, 6.432, -15.854], [0.25, 4.234, -14.252], [5.885, 0.076, -14.253], [3.143, 8.362, -14.162], [2.001, 11.007, -14.105], [1.417, 1.666, -14.01], [7.046, 10.037, -13.887], [4.724, 2.69, -13.926], [7.488, 6.83, -13.811], [4.264, 5.85, -13.476], [3.538, 0.425, -13.301], [0.81, 8.809, -13.337], [8.256, 12.188, -13.255], [6.373, 4.531, -13.152], [2.554, 3.88, -13.204], [5.445, 8.153, -13.162], [7.264, 2.104, -13.091], [4.486, 10.542, -13.052], [1.661, 6.322, -13.043], [1.926, 10.689, -11.493], [2.398, 1.962, -11.428], [6.18, 12.444, -11.54], [6.142, 6.349, -11.298], [0.266, 6.331, -10.44], [8.238, 1.976, -10.385], [3.753, 6.21, -10.341], [7.92, 10.461, -10.261], [4.659, 2.077, -10.18], [4.298, 10.562, -10.184], [8.348, 4.182, -8.82], [4.183, 8.321, -8.749], [8.29, 12.483, -8.622], [8.297, 8.353, -8.706], [4.256, 4.219, -8.665], [4.191, 0.077, -8.527], [6.267, 0.013, -7.171], [6.326, 4.215, -7.297], [6.236, 8.304, -7.298], [2.052, 12.541, -7.262], [2.09, 4.144, -7.365], [2.076, 8.388, -7.347], [6.263, 10.4, -5.9], [6.274, 2.132, -5.89], [6.27, 6.264, -5.895], [2.086, 10.431, -5.916], [2.075, 2.114, -5.915], [2.082, 6.264, -5.961], [0.0, 10.439, -4.326], [8.351, 2.088, -4.326], [0.0, 6.264, -4.326], [4.176, 10.439, -4.326], [4.176, 2.088, -4.326], [4.176, 6.264, -4.326], [0.0, 0.0, -2.748], [8.351, 4.176, -2.748], [8.351, 8.351, -2.748], [4.176, 12.527, -2.748], [4.176, 4.176, -2.748], [4.176, 8.351, -2.748], [6.264, 0.0, -1.374], [6.264, 4.176, -1.374], [6.264, 8.351, -1.374], [2.088, 12.527, -1.374], [2.088, 4.176, -1.374], [2.088, 8.351, -1.374], [6.264, 10.439, 0.0], [6.264, 2.088, 0.0], [6.264, 6.264, 0.0], [2.088, 10.439, 0.0], [2.088, 2.088, 0.0], [2.088, 6.264, 0.0], [0.0, 10.439, 1.579], [8.351, 2.088, 1.579], [0.0, 6.264, 1.579], [4.176, 10.439, 1.579], [4.176, 2.088, 1.579], [4.176, 6.264, 1.579], [0.0, 0.0, 3.158], [8.351, 4.176, 3.158], [8.351, 8.351, 3.158], [4.176, 12.527, 3.158], [4.176, 4.176, 3.158], [4.176, 8.351, 3.158], [6.264, 0.0, 4.531], [6.264, 4.176, 4.531], [6.264, 8.351, 4.531], [2.088, 12.527, 4.531], [2.088, 4.176, 4.531], [2.088, 8.351, 4.531], [6.16, 10.444, 5.941], [6.383, 2.073, 6.038], [6.222, 6.251, 5.839], [2.128, 10.44, 5.818], [2.082, 2.094, 5.953], [2.056, 6.25, 5.926], [4.182, 6.3, 7.45], [0.057, 10.555, 7.387], [4.2, 2.106, 7.588], [4.054, 10.973, 7.482], [8.235, 6.117, 7.479], [0.143, 2.124, 7.721], [4.254, 8.622, 8.586], [0.293, 8.334, 8.806], [4.147, 4.294, 9.225], [0.744, -0.058, 9.21], [2.183, 10.15, 9.736], [4.256, 1.311, 10.13], [8.17, 4.278, 9.477], [7.338, 6.695, 10.208], [6.383, 8.926, 10.1], [2.035, 4.977, 10.679], [6.469, 2.949, 10.869], [7.251, 0.364, 10.896], [8.237, 10.171, 11.186], [3.889, 8.296, 10.982], [2.015, 2.123, 11.101], [1.167, 7.522, 11.02], [5.282, 5.895, 11.036], [3.897, 11.352, 11.119], [4.123, 3.538, 12.098], [5.282, 0.862, 12.583], [8.05, 5.105, 12.409], [1.44, 12.114, 11.954], [5.691, 10.342, 12.704], [0.01, 1.971, 12.699], [6.896, 7.697, 12.513], [3.044, 6.278, 12.701], [2.309, 9.378, 12.779], [1.774, 3.865, 12.936], [6.323, 3.184, 13.232], [7.433, -0.472, 13.102], [2.749, 1.458, 13.196], [5.499, 5.589, 13.289], [8.21, 9.682, 13.436], [4.574, 8.171, 13.28], [0.815, 7.312, 13.361], [3.476, 11.574, 13.405], [8.236, 3.77, 14.649], [4.566, 2.184, 14.673], [5.477, 12.064, 14.754], [0.875, 0.386, 14.584], [3.62, 4.567, 14.563], [7.358, 6.297, 14.696], [6.375, 8.776, 14.816], [1.71, 10.61, 14.835], [2.678, 7.926, 14.864], [7.006, 1.445, 15.162], [1.448, 5.624, 15.126], [4.815, 6.828, 15.328], [1.981, 2.685, 15.147], [0.383, 8.368, 15.506], [7.571, 11.021, 15.346], [3.203, 0.148, 15.471], [4.186, 9.851, 15.277], [5.954, 4.199, 15.402], [7.378, 6.242, 17.185], [3.436, 4.678, 17.213], [8.393, 3.505, 17.274], [6.242, 8.867, 17.347], [2.812, 7.651, 17.395], [5.587, 11.833, 17.367], [1.818, 10.384, 17.243], [4.627, 2.072, 17.159], [0.724, 0.516, 17.218], [5.023, 6.624, 17.835], [1.311, 5.694, 17.769], [5.971, 4.172, 17.839], [4.091, 9.859, 17.847], [0.394, 8.331, 17.951], [3.2, -0.037, 17.889], [7.798, 10.821, 17.852], [2.249, 2.451, 17.716], [6.904, 1.497, 17.716], [7.829, 5.02, 19.371], [4.081, 3.361, 19.303], [0.411, 1.856, 19.359], [6.864, 7.509, 19.411], [3.192, 5.977, 19.444], [5.959, 10.185, 19.49], [2.248, 9.207, 19.474], [5.056, 0.855, 19.366], [1.3, 11.723, 19.353], [5.486, 5.449, 20.04], [1.69, 4.031, 19.848], [6.578, 2.806, 19.874], [4.46, 8.191, 19.946], [1.025, 6.973, 19.973], [3.776, 11.157, 19.973], [8.248, 9.648, 20.067], [2.689, 1.308, 19.964], [7.272, -0.129, 19.866], [7.986, 4.894, 21.916], [4.08, 3.38, 21.803], [0.294, 1.948, 21.936], [6.862, 7.562, 21.886], [3.077, 6.118, 22.033], [5.844, 10.276, 22.041], [2.428, 9.05, 22.03], [5.214, 0.702, 21.895], [1.318, 11.708, 21.826], [5.45, 5.463, 22.524], [1.799, 3.92, 22.426], [6.451, 2.963, 22.406], [4.58, 8.058, 22.545], [0.888, 7.106, 22.524], [3.666, 11.268, 22.49], [8.25, 9.587, 22.541], [2.691, 1.241, 22.436], [7.364, -0.304, 22.404]]}}, {"contact_face": "(010)", "contact_strains_percent": [1.7, -5.5], "area_angstrom2": 52.3, "formula": "As14Ga23Ni27Sb13Ti28", "electron_barrier_eV": 0.21, "hole_barrier_eV": 0.21, "interface_energy_J_per_m2": 0.34, "rough_electron_barriers_at_the_semiconductors_upper_and_lower_faces_from_the_field_in_its_middle_eV": [-0.09, 0.51], "depth_of_the_deepest_atom_whose_bonding_differs_from_the_bulks_angstrom": 4.5, "k_mesh": [6, 4, 1], "largest_force_eV_per_angstrom": 0.112, "relaxation_settled": true, "thickest_mixed_layer_angstrom": 4.0, "contact_atoms": 55, "contact_atoms_over_3.6_angstrom_from_the_semiconductors": 23, "structure_from_the_learned_potential": {"lattice_angstrom": [[4.176, 4.176, 0.0], [-8.351, 4.176, 0.0], [2.216, 0.596, 37.757]], "species": ["Ti", "Ni", "Ni", "Ni", "Ti", "Ti", "Ni", "Ti", "As", "As", "Ni", "Ti", "Ni", "Ni", "Ti", "Ti", "Ga", "Ga", "Ti", "Ti", "Sb", "As", "Ni", "Ga", "Sb", "Sb", "Sb", "Ga", "Ga", "Ga", "As", "As", "As", "Ga", "Ga", "Ga", "Sb", "Sb", "Sb", "Ga", "Ga", "Ga", "As", "As", "As", "Ga", "Ga", "Ga", "Sb", "Sb", "Sb", "Ga", "Ga", "Ga", "As", "As", "As", "Ga", "Ga", "Ga", "Sb", "Sb", "Sb", "Ti", "Ga", "Ti", "Ti", "Ni", "Ni", "As", "Ni", "Ga", "As", "Ni", "Ni", "Ti", "Ni", "Ti", "Ni", "Ti", "Ti", "Ti", "Ti", "Ti", "Ti", "Ni", "Ni", "Ni", "Ni", "Ti", "Ti", "Ti", "Ti", "Ni", "Ni", "Ni", "Ni", "Ti", "Ti", "Ti", "Ti", "Ni", "Ni", "Ni", "Ni"], "cartesian_positions_angstrom": [[-1.773, 6.176, -17.616], [-3.609, 7.762, -17.427], [-5.865, 5.299, -17.392], [0.762, 5.669, -17.381], [-3.731, 4.0, -17.363], [2.239, 3.736, -17.386], [-1.302, 3.72, -17.287], [0.088, 1.769, -17.208], [-4.187, 6.118, -15.834], [-4.543, 2.42, -15.484], [-2.186, 5.077, -15.354], [-6.51, 4.053, -15.248], [1.894, 2.369, -15.229], [3.495, 4.192, -15.232], [0.1, 4.011, -15.16], [-2.031, 2.081, -15.126], [0.237, 1.578, -13.654], [2.02, 4.11, -13.271], [-4.263, 6.311, -13.187], [-0.094, 6.329, -13.013], [-2.048, 4.087, -13.019], [-6.027, 4.238, -12.744], [-2.156, 6.313, -11.78], [2.062, 2.34, -11.377], [-0.33, 2.089, -10.383], [-0.049, 6.24, -10.285], [-3.949, 6.277, -10.119], [-0.025, 4.137, -8.712], [0.024, 0.106, -8.667], [-4.164, 4.115, -8.643], [-6.253, 4.203, -7.274], [2.076, 4.171, -7.32], [-2.078, 4.16, -7.273], [-2.092, 6.267, -5.919], [-6.257, 6.286, -5.913], [-2.091, 2.069, -5.917], [-4.176, 2.088, -4.326], [-4.176, 6.264, -4.326], [0.0, 2.088, -4.326], [-4.176, 4.176, -2.748], [0.0, 0.0, -2.748], [0.0, 4.176, -2.748], [-6.264, 4.176, -1.374], [2.088, 4.176, -1.374], [-2.088, 4.176, -1.374], [-2.088, 6.264, 0.0], [-6.264, 6.264, 0.0], [-2.088, 2.088, 0.0], [-4.176, 2.088, 1.579], [-4.176, 6.264, 1.579], [0.0, 2.088, 1.579], [-4.176, 4.176, 3.158], [0.0, 0.0, 3.158], [0.0, 4.176, 3.158], [-6.264, 4.176, 4.531], [2.088, 4.176, 4.531], [-2.088, 4.176, 4.531], [-2.138, 6.26, 5.926], [-6.147, 6.252, 5.826], [-2.213, 2.101, 5.966], [0.103, 2.525, 7.293], [-4.213, 6.161, 7.617], [-4.405, 2.34, 7.729], [-2.074, 1.515, 8.822], [-7.807, 4.454, 8.776], [-4.171, 4.335, 9.807], [0.726, 2.9, 9.961], [-4.786, 6.949, 10.026], [-0.278, 5.415, 10.06], [-1.757, 3.592, 10.144], [-6.326, 5.061, 10.425], [-2.186, 6.787, 10.481], [2.424, 4.559, 11.052], [-3.814, 5.791, 12.057], [-0.88, 2.284, 12.076], [-3.499, 2.504, 12.057], [0.566, 4.182, 12.249], [-7.841, 4.148, 12.161], [-5.402, 3.93, 12.382], [-1.725, 4.812, 12.396], [-6.088, 6.461, 12.452], [0.132, 2.904, 14.325], [-4.21, 4.655, 14.344], [2.33, 4.892, 14.078], [-2.107, 6.786, 14.344], [-6.844, 4.974, 14.31], [-2.28, 3.143, 14.199], [-4.511, 7.142, 14.242], [-0.068, 5.485, 14.261], [-6.002, 6.453, 16.234], [-1.554, 4.609, 16.262], [-8.157, 4.396, 16.37], [-3.681, 2.533, 16.365], [1.016, 4.321, 16.278], [-3.52, 6.132, 16.324], [-1.264, 2.125, 16.284], [-5.723, 3.932, 16.331], [0.221, 2.814, 18.349], [-4.224, 4.731, 18.249], [2.256, 4.935, 18.388], [-2.165, 6.793, 18.354], [-6.68, 5.112, 18.345], [-2.166, 3.316, 18.335], [-4.722, 7.099, 18.382], [-0.225, 5.23, 18.334]]}, "structure_relaxed_in_r2scan": {"lattice_angstrom": [[4.176, 4.176, 0.0], [-8.351, 4.176, 0.0], [2.189, 0.622, 37.746]], "species": ["Ti", "Ni", "Ni", "Ni", "Ti", "Ti", "Ni", "Ti", "As", "As", "Ni", "Ti", "Ni", "Ni", "Ti", "Ti", "Ga", "Ga", "Ti", "Ti", "Sb", "As", "Ni", "Ga", "Sb", "Sb", "Sb", "Ga", "Ga", "Ga", "As", "As", "As", "Ga", "Ga", "Ga", "Sb", "Sb", "Sb", "Ga", "Ga", "Ga", "As", "As", "As", "Ga", "Ga", "Ga", "Sb", "Sb", "Sb", "Ga", "Ga", "Ga", "As", "As", "As", "Ga", "Ga", "Ga", "Sb", "Sb", "Sb", "Ti", "Ga", "Ti", "Ti", "Ni", "Ni", "As", "Ni", "Ga", "As", "Ni", "Ni", "Ti", "Ni", "Ti", "Ni", "Ti", "Ti", "Ti", "Ti", "Ti", "Ti", "Ni", "Ni", "Ni", "Ni", "Ti", "Ti", "Ti", "Ti", "Ni", "Ni", "Ni", "Ni", "Ti", "Ti", "Ti", "Ti", "Ni", "Ni", "Ni", "Ni"], "cartesian_positions_angstrom": [[-1.761, 6.189, -17.624], [-3.629, 7.722, -17.414], [-5.879, 5.308, -17.377], [0.805, 5.704, -17.391], [-3.731, 4.049, -17.35], [2.221, 3.72, -17.37], [-1.301, 3.692, -17.258], [0.064, 1.756, -17.202], [-4.218, 6.121, -15.759], [-4.555, 2.445, -15.484], [-2.205, 5.082, -15.354], [-6.525, 4.071, -15.219], [1.867, 2.375, -15.222], [3.469, 4.188, -15.271], [0.07, 4.036, -15.146], [-2.079, 2.112, -15.118], [0.163, 1.623, -13.752], [2.039, 4.128, -13.288], [-4.268, 6.156, -13.168], [-0.066, 6.33, -13.023], [-2.048, 4.105, -13.006], [-6.044, 4.227, -12.724], [-2.106, 6.339, -11.747], [2.072, 2.37, -11.372], [-0.324, 2.08, -10.39], [0.004, 6.245, -10.271], [-3.947, 6.282, -10.11], [-0.026, 4.126, -8.708], [0.03, 0.113, -8.662], [-4.166, 4.122, -8.639], [-6.25, 4.195, -7.262], [2.082, 4.173, -7.313], [-2.08, 4.16, -7.263], [-2.089, 6.265, -5.911], [-6.258, 6.284, -5.908], [-2.091, 2.069, -5.911], [-4.176, 2.088, -4.326], [-4.176, 6.264, -4.326], [0.0, 2.088, -4.326], [-4.176, 4.176, -2.748], [0.0, 0.0, -2.748], [0.0, 4.176, -2.748], [-6.264, 4.176, -1.374], [2.088, 4.176, -1.374], [-2.088, 4.176, -1.374], [-2.088, 6.264, 0.0], [-6.264, 6.264, 0.0], [-2.088, 2.088, 0.0], [-4.176, 2.088, 1.579], [-4.176, 6.264, 1.579], [0.0, 2.088, 1.579], [-4.176, 4.176, 3.158], [0.0, 0.0, 3.158], [0.0, 4.176, 3.158], [-6.264, 4.176, 4.531], [2.088, 4.176, 4.531], [-2.088, 4.176, 4.531], [-2.109, 6.267, 5.956], [-6.121, 6.249, 5.816], [-2.132, 2.08, 5.959], [0.147, 2.507, 7.306], [-4.194, 6.151, 7.613], [-4.291, 2.296, 7.72], [-1.97, 1.535, 8.916], [-7.767, 4.457, 8.831], [-4.144, 4.289, 9.709], [0.729, 2.844, 10.0], [-4.887, 6.996, 9.959], [-0.232, 5.435, 10.065], [-1.717, 3.651, 10.178], [-6.247, 5.052, 10.46], [-2.182, 6.789, 10.465], [2.337, 4.567, 11.126], [-3.949, 5.684, 11.874], [-0.958, 2.334, 12.098], [-3.573, 2.539, 12.052], [0.477, 4.204, 12.272], [-7.9, 4.159, 12.102], [-5.507, 3.892, 12.435], [-1.831, 4.884, 12.434], [-6.169, 6.464, 12.519], [0.049, 2.946, 14.333], [-4.273, 4.664, 14.337], [2.318, 4.895, 14.034], [-2.11, 6.794, 14.408], [-6.994, 4.952, 14.293], [-2.349, 3.146, 14.233], [-4.495, 7.136, 14.21], [-0.066, 5.537, 14.283], [-6.063, 6.499, 16.157], [-1.596, 4.635, 16.251], [-8.206, 4.401, 16.382], [-3.734, 2.569, 16.414], [0.997, 4.368, 16.267], [-3.604, 6.114, 16.334], [-1.314, 2.134, 16.309], [-5.752, 4.007, 16.329], [0.223, 2.848, 18.316], [-4.238, 4.731, 18.266], [2.239, 4.963, 18.408], [-2.222, 6.807, 18.324], [-6.695, 5.146, 18.345], [-2.152, 3.38, 18.354], [-4.822, 7.077, 18.384], [-0.252, 5.26, 18.345]]}}, {"contact_face": "(011)", "contact_strains_percent": [-0.4, -1.9], "area_angstrom2": 104.6, "formula": "As30Ga48Ni49Sb24Ti61", "electron_barrier_eV": 0.13, "hole_barrier_eV": 0.28, "interface_energy_J_per_m2": 0.44, "rough_electron_barriers_at_the_semiconductors_upper_and_lower_faces_from_the_field_in_its_middle_eV": [0.08, 0.19], "k_mesh": [4, 2, 1], "largest_force_eV_per_angstrom": 0.053, "relaxation_settled": true, "thickest_mixed_layer_angstrom": 2.9, "contact_atoms": 110, "contact_atoms_over_3.6_angstrom_from_the_semiconductors": 58, "structure_from_the_learned_potential": {"lattice_angstrom": [[-4.176, 8.351, 0.0], [-8.351, -8.351, 0.0], [-2.474, -1.752, 38.523]], "species": ["Ti", "Ti", "Ti", "Ti", "Ti", "Ti", "Ni", "Ni", "Ni", "Ni", "Ni", "Ni", "Ni", "Ni", "As", "Ni", "Ni", "Ni", "As", "Ni", "Ti", "Ti", "Ti", "Ti", "Ti", "As", "Ti", "Ti", "Ti", "Ti", "Ni", "Ti", "Ga", "As", "As", "Ga", "Ga", "Ti", "As", "Ga", "Ga", "Ga", "Sb", "Sb", "Sb", "Sb", "Sb", "Sb", "Ga", "Ga", "Ga", "Ga", "Ga", "Ga", "As", "As", "As", "As", "As", "As", "Ga", "Ga", "Ga", "Ga", "Ga", "Ga", "Sb", "Sb", "Sb", "Sb", "Sb", "Sb", "Ga", "Ga", "Ga", "Ga", "Ga", "Ga", "As", "As", "As", "As", "As", "As", "Ga", "Ga", "Ga", "Ga", "Ga", "Ga", "Sb", "Sb", "Sb", "Sb", "Sb", "Sb", "Ga", "Ga", "Ga", "Ga", "Ga", "Ga", "As", "As", "As", "As", "As", "As", "Ga", "Ga", "Ga", "Ga", "Ga", "Ga", "Sb", "Sb", "Sb", "Sb", "Sb", "Sb", "Ga", "Ga", "Ti", "Ga", "Ga", "Ga", "As", "Ti", "Ti", "As", "Ga", "Ti", "As", "As", "As", "Ti", "Ti", "Ti", "Ti", "Ti", "Ti", "Ti", "As", "Ti", "Ti", "Ti", "Ni", "Ni", "Ni", "Ni", "Ni", "Ni", "Ni", "Ni", "Ni", "Ni", "Ni", "Ni", "Ti", "Ti", "Ti", "Ti", "Ti", "Ti", "Ti", "Ti", "Ti", "Ti", "Ti", "Ti", "Ni", "Ni", "Ni", "Ni", "Ni", "Ni", "Ni", "Ni", "Ni", "Ni", "Ni", "Ni", "Ti", "Ti", "Ti", "Ti", "Ti", "Ti", "Ti", "Ti", "Ti", "Ti", "Ti", "Ti", "Ni", "Ni", "Ni", "Ni", "Ni", "Ni", "Ni", "Ni", "Ni", "Ni", "Ni", "Ni", "Ti", "Ti", "Ti", "Ti", "Ti", "Ti"], "cartesian_positions_angstrom": [[-8.425, 3.398, -17.532], [-2.15, 3.323, -17.341], [-2.82, 0.701, -17.086], [-9.813, -2.268, -17.267], [-3.688, -2.137, -17.197], [-9.328, 0.434, -17.113], [-4.311, 2.49, -16.141], [-5.571, -3.377, -16.213], [-11.543, -0.924, -16.066], [-10.488, 2.476, -16.232], [-3.39, 4.951, -16.012], [-4.922, 0.042, -16.002], [-7.679, -2.433, -15.462], [-8.769, -5.849, -15.58], [-8.326, 2.063, -15.293], [-1.08, 0.136, -15.402], [-5.488, 6.016, -15.412], [-7.284, -0.043, -15.169], [-3.068, -1.016, -14.904], [-9.525, -1.056, -14.814], [-9.481, -3.699, -14.927], [-7.467, 4.432, -14.733], [-2.697, 2.465, -14.315], [-5.463, -1.744, -14.398], [-6.69, -4.483, -14.301], [-4.863, 4.135, -14.227], [-11.296, 0.91, -14.484], [-5.725, 1.751, -14.222], [-11.802, -2.041, -13.589], [-8.443, 1.508, -12.846], [-8.743, -5.744, -13.072], [-8.205, -2.011, -12.887], [-1.028, 0.216, -12.962], [-6.566, -0.128, -12.757], [-10.13, -0.372, -12.583], [-3.816, 0.379, -12.72], [-4.895, -3.618, -12.581], [-2.571, -2.078, -12.439], [-10.145, -3.808, -12.473], [-6.629, 3.483, -12.038], [-6.55, -5.788, -11.99], [-2.228, 2.298, -11.432], [-4.627, 6.213, -10.649], [-4.598, 2.167, -10.346], [-8.464, 2.138, -10.194], [-4.49, -2.113, -10.182], [-8.335, -6.238, -10.094], [-7.524, -2.13, -10.18], [-4.185, 8.154, -8.829], [-4.193, 4.288, -8.798], [-4.255, 0.095, -8.634], [-8.25, -0.065, -8.671], [-4.209, -4.143, -8.535], [-8.243, -4.09, -8.574], [-10.445, -4.123, -7.371], [-10.436, -0.09, -7.392], [-6.244, -4.225, -7.138], [-6.268, 0.046, -7.186], [-6.235, 4.214, -7.297], [-2.083, 0.012, -7.371], [-2.086, 2.112, -5.963], [-10.441, -2.101, -5.926], [-10.441, 1.982, -5.908], [-6.259, -2.083, -5.863], [-6.26, 2.152, -5.881], [-6.273, 6.3, -5.925], [-8.351, -6.264, -4.326], [-8.351, -2.088, -4.326], [-8.351, 2.088, -4.326], [-4.176, -2.088, -4.326], [-4.176, 2.088, -4.326], [-4.176, 6.264, -4.326], [-8.351, -4.176, -2.748], [-8.351, 0.0, -2.748], [-8.351, 4.176, -2.748], [-4.176, 0.0, -2.748], [-4.176, 4.176, -2.748], [0.0, 0.0, -2.748], [-10.439, -4.176, -1.374], [-10.439, 0.0, -1.374], [-6.264, -4.176, -1.374], [-6.264, 0.0, -1.374], [-6.264, 4.176, -1.374], [-2.088, 0.0, -1.374], [-2.088, 2.088, 0.0], [-10.439, -2.088, 0.0], [-10.439, 2.088, 0.0], [-6.264, -2.088, 0.0], [-6.264, 2.088, 0.0], [-6.264, 6.264, 0.0], [-8.351, -6.264, 1.579], [-8.351, -2.088, 1.579], [-8.351, 2.088, 1.579], [-4.176, -2.088, 1.579], [-4.176, 2.088, 1.579], [-4.176, 6.264, 1.579], [-8.351, -4.176, 3.158], [-8.351, 0.0, 3.158], [-8.351, 4.176, 3.158], [-4.176, 0.0, 3.158], [-4.176, 4.176, 3.158], [0.0, 0.0, 3.158], [-10.439, -4.176, 4.531], [-10.439, 0.0, 4.531], [-6.264, -4.176, 4.531], [-6.264, 0.0, 4.531], [-6.264, 4.176, 4.531], [-2.088, 0.0, 4.531], [-2.113, 2.117, 5.975], [-10.464, -2.092, 5.893], [-10.485, 2.049, 5.903], [-6.275, -2.085, 5.859], [-6.323, 2.094, 5.902], [-6.139, 6.262, 5.92], [-4.187, -1.846, 7.353], [-4.091, 5.938, 7.57], [-8.333, -2.146, 7.501], [-8.368, 1.894, 7.534], [-8.305, -6.006, 7.62], [-4.305, 2.486, 7.574], [-12.408, -0.05, 8.754], [-4.478, -4.022, 8.695], [-2.486, 1.638, 9.29], [-6.893, -4.286, 9.399], [-7.779, -0.176, 9.319], [-4.996, -0.894, 9.751], [-2.069, -0.661, 9.896], [-3.808, 4.256, 10.0], [-8.982, -2.606, 10.104], [-6.551, 4.379, 10.095], [-4.894, 1.702, 10.541], [-8.139, 2.284, 10.538], [-9.767, -5.014, 10.698], [-11.364, -1.575, 10.676], [-10.662, 1.717, 10.815], [-0.491, 0.744, 11.632], [-6.617, 0.088, 11.618], [-5.389, 6.102, 11.655], [-4.372, -3.171, 11.943], [-9.482, -0.2, 12.09], [-3.468, -0.337, 12.027], [-7.582, -4.796, 12.139], [-7.56, -2.272, 12.213], [-6.185, 3.228, 12.312], [-10.263, -3.147, 12.438], [-3.2, 2.557, 12.467], [-9.329, 2.866, 12.643], [-11.756, -1.14, 13.078], [-4.964, 1.101, 13.251], [-4.12, 4.619, 13.227], [-5.521, -1.454, 13.276], [-11.126, 1.326, 13.281], [-7.391, 1.609, 13.558], [-1.603, -0.526, 13.656], [-9.276, -6.109, 13.713], [-6.501, 5.241, 13.657], [-7.935, -0.803, 13.962], [-8.52, -3.463, 14.047], [-8.371, 3.894, 14.624], [-3.699, -1.58, 14.848], [-9.276, 1.13, 15.04], [-10.039, -1.597, 14.963], [-2.953, 1.128, 14.944], [-2.291, 3.931, 15.074], [-8.132, -7.973, 15.136], [-4.607, 6.003, 15.155], [-5.27, 3.126, 14.998], [-7.352, -5.258, 15.187], [-6.085, 0.316, 15.266], [-6.588, -2.531, 15.276], [-9.392, -6.196, 16.328], [-1.773, -0.62, 16.279], [-6.599, 4.934, 16.196], [-8.708, -3.383, 16.443], [-7.314, 2.225, 16.215], [-8.067, -0.73, 16.422], [-10.463, -0.128, 16.898], [-11.103, -2.749, 16.894], [-3.48, 2.664, 16.803], [-9.648, 3.021, 16.751], [-4.156, -0.057, 16.829], [-4.781, -2.792, 16.821], [-7.422, -6.569, 17.934], [-4.147, 7.317, 18.077], [-4.734, 4.512, 17.896], [-6.88, -3.704, 18.083], [-5.485, 1.746, 17.964], [-6.178, -0.976, 18.016], [-2.25, 0.973, 18.218], [-2.902, -1.807, 18.168], [-7.71, 3.786, 18.164], [-9.907, -4.608, 18.228], [-8.599, 1.039, 18.282], [-9.175, -1.815, 18.351], [-3.559, 2.772, 19.307], [-4.232, -0.069, 19.372], [-4.954, -2.672, 19.377], [-2.833, 5.525, 19.432], [-5.541, -5.303, 19.336], [-10.586, -0.196, 19.421], [-0.369, 0.678, 19.821], [-5.276, 5.928, 19.886], [-5.944, 3.308, 19.895], [-8.036, -4.978, 19.831], [-6.678, 0.634, 19.895], [-7.277, -1.95, 20.021], [-1.753, 2.395, 21.124], [-2.254, -0.555, 21.02], [-7.37, 5.101, 20.884], [-9.191, -3.122, 21.125], [-7.993, 2.45, 21.154], [-8.823, -0.296, 21.201]]}, "structure_relaxed_in_r2scan": {"lattice_angstrom": [[-4.176, 8.351, 0.0], [-8.351, -8.351, 0.0], [-2.497, -1.709, 38.483]], "species": ["Ti", "Ti", "Ti", "Ti", "Ti", "Ti", "Ni", "Ni", "Ni", "Ni", "Ni", "Ni", "Ni", "Ni", "As", "Ni", "Ni", "Ni", "As", "Ni", "Ti", "Ti", "Ti", "Ti", "Ti", "As", "Ti", "Ti", "Ti", "Ti", "Ni", "Ti", "Ga", "As", "As", "Ga", "Ga", "Ti", "As", "Ga", "Ga", "Ga", "Sb", "Sb", "Sb", "Sb", "Sb", "Sb", "Ga", "Ga", "Ga", "Ga", "Ga", "Ga", "As", "As", "As", "As", "As", "As", "Ga", "Ga", "Ga", "Ga", "Ga", "Ga", "Sb", "Sb", "Sb", "Sb", "Sb", "Sb", "Ga", "Ga", "Ga", "Ga", "Ga", "Ga", "As", "As", "As", "As", "As", "As", "Ga", "Ga", "Ga", "Ga", "Ga", "Ga", "Sb", "Sb", "Sb", "Sb", "Sb", "Sb", "Ga", "Ga", "Ga", "Ga", "Ga", "Ga", "As", "As", "As", "As", "As", "As", "Ga", "Ga", "Ga", "Ga", "Ga", "Ga", "Sb", "Sb", "Sb", "Sb", "Sb", "Sb", "Ga", "Ga", "Ti", "Ga", "Ga", "Ga", "As", "Ti", "Ti", "As", "Ga", "Ti", "As", "As", "As", "Ti", "Ti", "Ti", "Ti", "Ti", "Ti", "Ti", "As", "Ti", "Ti", "Ti", "Ni", "Ni", "Ni", "Ni", "Ni", "Ni", "Ni", "Ni", "Ni", "Ni", "Ni", "Ni", "Ti", "Ti", "Ti", "Ti", "Ti", "Ti", "Ti", "Ti", "Ti", "Ti", "Ti", "Ti", "Ni", "Ni", "Ni", "Ni", "Ni", "Ni", "Ni", "Ni", "Ni", "Ni", "Ni", "Ni", "Ti", "Ti", "Ti", "Ti", "Ti", "Ti", "Ti", "Ti", "Ti", "Ti", "Ti", "Ti", "Ni", "Ni", "Ni", "Ni", "Ni", "Ni", "Ni", "Ni", "Ni", "Ni", "Ni", "Ni", "Ti", "Ti", "Ti", "Ti", "Ti", "Ti"], "cartesian_positions_angstrom": [[-8.451, 3.347, -17.553], [-2.164, 3.309, -17.28], [-2.875, 0.683, -17.06], [-9.856, -2.306, -17.281], [-3.746, -2.185, -17.177], [-9.356, 0.398, -17.054], [-4.284, 2.443, -16.145], [-5.605, -3.429, -16.203], [-11.544, -0.912, -16.056], [-10.531, 2.442, -16.191], [-3.427, 4.95, -15.979], [-4.937, -0.024, -16.032], [-7.662, -2.432, -15.428], [-8.782, -5.86, -15.487], [-8.298, 2.059, -15.332], [-1.106, 0.077, -15.428], [-5.557, 5.979, -15.458], [-7.285, -0.044, -15.166], [-3.103, -1.053, -14.888], [-9.535, -1.062, -14.808], [-9.475, -3.664, -14.892], [-7.542, 4.391, -14.702], [-2.729, 2.601, -14.24], [-5.496, -1.791, -14.424], [-6.676, -4.514, -14.255], [-4.941, 4.228, -14.118], [-11.302, 0.9, -14.445], [-5.665, 1.777, -14.238], [-11.812, -2.025, -13.573], [-8.441, 1.504, -12.903], [-8.682, -5.677, -13.003], [-8.184, -1.932, -12.869], [-1.056, 0.304, -13.014], [-6.514, -0.096, -12.78], [-10.138, -0.373, -12.543], [-3.74, 0.407, -12.734], [-4.894, -3.61, -12.53], [-2.431, -2.12, -12.562], [-10.071, -3.761, -12.421], [-6.667, 3.474, -12.057], [-6.5, -5.808, -11.922], [-2.206, 2.318, -11.426], [-4.622, 6.239, -10.623], [-4.585, 2.152, -10.356], [-8.434, 2.112, -10.195], [-4.554, -2.102, -10.18], [-8.343, -6.21, -10.062], [-7.544, -2.118, -10.152], [-4.179, 8.164, -8.832], [-4.206, 4.298, -8.817], [-4.244, 0.09, -8.633], [-8.256, -0.064, -8.649], [-4.212, -4.147, -8.558], [-8.249, -4.076, -8.534], [-10.457, -4.123, -7.359], [-10.436, -0.088, -7.376], [-6.233, -4.235, -7.13], [-6.262, 0.047, -7.18], [-6.242, 4.214, -7.3], [-2.072, 0.012, -7.36], [-2.085, 2.115, -5.959], [-10.443, -2.1, -5.918], [-10.44, 1.972, -5.9], [-6.258, -2.086, -5.863], [-6.258, 2.16, -5.879], [-6.273, 6.295, -5.924], [-8.351, -6.264, -4.326], [-8.351, -2.088, -4.326], [-8.351, 2.088, -4.326], [-4.176, -2.088, -4.326], [-4.176, 2.088, -4.326], [-4.176, 6.264, -4.326], [-8.351, -4.176, -2.748], [-8.351, 0.0, -2.748], [-8.351, 4.176, -2.748], [-4.176, 0.0, -2.748], [-4.176, 4.176, -2.748], [0.0, 0.0, -2.748], [-10.439, -4.176, -1.374], [-10.439, 0.0, -1.374], [-6.264, -4.176, -1.374], [-6.264, 0.0, -1.374], [-6.264, 4.176, -1.374], [-2.088, 0.0, -1.374], [-2.088, 2.088, 0.0], [-10.439, -2.088, 0.0], [-10.439, 2.088, 0.0], [-6.264, -2.088, 0.0], [-6.264, 2.088, 0.0], [-6.264, 6.264, 0.0], [-8.351, -6.264, 1.579], [-8.351, -2.088, 1.579], [-8.351, 2.088, 1.579], [-4.176, -2.088, 1.579], [-4.176, 2.088, 1.579], [-4.176, 6.264, 1.579], [-8.351, -4.176, 3.158], [-8.351, 0.0, 3.158], [-8.351, 4.176, 3.158], [-4.176, 0.0, 3.158], [-4.176, 4.176, 3.158], [0.0, 0.0, 3.158], [-10.439, -4.176, 4.531], [-10.439, 0.0, 4.531], [-6.264, -4.176, 4.531], [-6.264, 0.0, 4.531], [-6.264, 4.176, 4.531], [-2.088, 0.0, 4.531], [-2.104, 2.119, 5.949], [-10.483, -2.082, 5.905], [-10.458, 2.044, 5.895], [-6.298, -2.085, 5.876], [-6.271, 2.094, 5.912], [-6.133, 6.271, 5.938], [-4.198, -1.867, 7.377], [-4.092, 6.092, 7.615], [-8.364, -2.173, 7.508], [-8.333, 1.887, 7.526], [-8.298, -5.96, 7.534], [-4.246, 2.5, 7.577], [-12.374, 0.102, 8.883], [-4.45, -4.043, 8.726], [-2.487, 1.554, 9.339], [-6.874, -4.362, 9.443], [-7.768, -0.142, 9.304], [-4.984, -0.902, 9.75], [-2.038, -0.758, 9.913], [-3.768, 4.279, 9.934], [-8.841, -2.579, 10.137], [-6.481, 4.342, 10.088], [-4.91, 1.69, 10.51], [-8.146, 2.286, 10.528], [-9.742, -5.006, 10.634], [-11.231, -1.644, 10.695], [-10.682, 1.672, 10.77], [-0.506, 0.74, 11.616], [-6.634, 0.063, 11.653], [-5.296, 6.072, 11.721], [-4.327, -3.141, 11.93], [-9.455, -0.174, 12.112], [-3.481, -0.329, 11.986], [-7.577, -4.836, 12.138], [-7.494, -2.336, 12.258], [-6.212, 3.198, 12.301], [-10.271, -3.231, 12.472], [-3.15, 2.461, 12.362], [-9.304, 2.851, 12.604], [-11.702, -1.168, 13.136], [-4.964, 1.124, 13.252], [-4.104, 4.518, 13.25], [-5.506, -1.456, 13.296], [-11.123, 1.325, 13.28], [-7.378, 1.606, 13.613], [-1.601, -0.532, 13.652], [-9.322, -6.164, 13.715], [-6.484, 5.214, 13.658], [-7.939, -0.794, 13.938], [-8.554, -3.525, 14.075], [-8.378, 3.871, 14.601], [-3.674, -1.598, 14.844], [-9.297, 1.115, 15.034], [-9.998, -1.63, 14.975], [-2.965, 1.122, 14.939], [-2.284, 3.91, 15.085], [-8.151, -7.995, 15.119], [-4.647, 5.968, 15.136], [-5.338, 3.1, 15.032], [-7.398, -5.29, 15.165], [-6.085, 0.285, 15.232], [-6.632, -2.556, 15.233], [-9.406, -6.219, 16.321], [-1.771, -0.615, 16.273], [-6.606, 4.929, 16.198], [-8.726, -3.433, 16.465], [-7.345, 2.166, 16.229], [-8.047, -0.717, 16.419], [-10.474, -0.139, 16.87], [-11.134, -2.808, 16.873], [-3.51, 2.674, 16.79], [-9.673, 3.016, 16.717], [-4.167, -0.038, 16.815], [-4.798, -2.806, 16.792], [-7.446, -6.581, 17.897], [-4.124, 7.302, 18.009], [-4.757, 4.507, 17.904], [-6.887, -3.721, 18.052], [-5.494, 1.742, 17.945], [-6.166, -0.975, 18.011], [-2.268, 0.972, 18.22], [-2.935, -1.785, 18.132], [-7.758, 3.766, 18.132], [-9.939, -4.622, 18.246], [-8.645, 1.023, 18.32], [-9.194, -1.832, 18.291], [-3.595, 2.748, 19.305], [-4.24, -0.049, 19.385], [-4.967, -2.698, 19.354], [-2.865, 5.532, 19.42], [-5.57, -5.301, 19.319], [-10.61, -0.243, 19.398], [-0.412, 0.622, 19.815], [-5.303, 6.006, 19.863], [-5.99, 3.304, 19.874], [-8.074, -4.979, 19.812], [-6.705, 0.659, 19.854], [-7.316, -1.962, 19.968], [-1.784, 2.405, 21.098], [-2.302, -0.529, 21.051], [-7.362, 5.103, 20.818], [-9.251, -3.119, 21.071], [-7.993, 2.458, 21.172], [-8.818, -0.29, 21.176]]}}], "notes_on_the_results": {"notes": ["in cells 3 and 4 the two interfaces together are rich in the semiconductor's anions, as the search could choose among a face's endings and add atoms; a real contact with fewer to draw on could have another barrier", "at electron barriers under 0.19 eV the Fermi level is inside r²SCAN's own conduction band, whose electrons may hold the barrier up", "at hole barriers under −0.03 eV the Fermi level is inside r²SCAN's own valence band, whose holes may hold the barrier up", "in all of its cells the two crystals have mixed, so the interface isn't abrupt: the barrier there is that of the mixed layer found, and not of the contact's own crystal and face, and the interface energy includes the heat of that reaction, as far as this thin cell and short search let it go", "the search could add or remove atoms at the chemical potentials given, as if from a reservoir, and the interface energy includes what that gained; had the two crystals been their only source, with pure elements left over or the alloy's proportions shifted, the same cells would give 0.71 J/m², or less if those elements reacted in turn", "along (001) this ordered alloy is a stack of pure planes, and the search tried only three of each face's four endings, so which parent compound's layer meets the contact, and a surplus of up to a plane, may come from that limit or from only a slight preference"]}, "run_times": ["structure search with the learned potential PET-MAD, 8 runs (105 to 226 atoms): 347 to 1,506 s each on 16 vCPUs (AMD EPYC, Intel Xeon).", "r²SCAN relaxation in our DFT code, 2 runs (105 to 146 atoms): 154 to 315 s each on 16 vCPUs (AMD EPYC, Intel Xeon).", "r²SCAN single point in our DFT code (146 atoms): 492 s on 60 vCPUs (Intel Xeon).", "r²SCAN relaxation in our DFT code, 2 runs (212 to 226 atoms): 339 to 543 s each on 60 vCPUs (AMD EPYC, Intel Xeon).", "r²SCAN single point in our DFT code, 2 runs (212 to 226 atoms): 214 to 370 s each on 60 vCPUs (AMD EPYC).", "r²SCAN single point in our DFT code (105 atoms): 182 s on 16 vCPUs (AMD EPYC)."]}